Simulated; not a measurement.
{"kind": "the pinning of a ferroelectric domain wall by a point defect", "material": "ZnO", "phase": "wurtzite (P6₃mc), whose non-polar parent has flat hexagonal layers. That phase is assumed, and needn't be the stable one, nor switch in practice", "condition": "on its own relaxed lattice", "wall": "180° wall on (21-30), an IDB* with a kink every 2½ cells, whose step moves those kinks", "defect": "Ca in place of Zn, neutral", "site": "at (0.333, 0.667, 0) of the non-polar parent's cell", "method": "Plane-wave PAW DFT at 0 K, with no applied field and no zero-point energy, in our DFT code, whose builds are named with the runs below. The main method is r²SCAN+rVV10, on whose forces the structures were relaxed. The periodic cell has 216 sites and two walls, and is 29 Å long. Its vectors are held at the clean cell's, midway through a step. The defect repeats every 8.5 Å along the wall, one to 89 Å², and every energy is for that area. One wall was put at 8 places, 1.1 Å apart. At each, the defect began on its own site, wherever the switching had carried that, and its diffusion wasn't searched. Deep in a domain the defect lies 8.8 Å or more from either wall. Each time DFT relaxed it, the learned potential PET-MAD then relaxed 11 shaken copies, and DFT tried the lowest other forms that it found, and those from the wall's other places, if any. A wall's stated distance leaves out any slide or lean of under a fifth of a step. At its lowest place, the host's moves and any empty site count from a clean cell whose wall lies only about there, which can shift them by 0.1 Å or more. A climbing elastic band joins each place to the next. It began on the clean wall's path, and on another too where PET-MAD found a lower one from other orders of the moving rows. The values in r²SCAN, PBEsol, LDA and HSE06 are single points on the main method's structures, stretched to each one's own lattice, which tend to agree better than separate relaxations would. Our DFT code's energies are on a shifted 2×2×1 k-mesh, at a cutoff of 540 eV (510 in HSE06). Its search for lower electronic states was on for each of those points, which were closed shells, without spin.", "numerical_checks": "For 55 cases in AlN, GaN and ZnO, a cell of 1.5 or 2 times the area, with longer columns, changed 54 bindings by 0.012 eV on average (7% of their mean size, and 0.15 eV at most, though some under 0.04 eV rose by half or more), and one by 0.22 eV, or 46% (GaN's N vacancy with a charge of +3, which took another form in the wider cell). But the barrier through the defect, less the clean wall's, fell in 46 of the 47 that have one, on average by about 100% of its mean size, and in nine enough to change its sign. For three defects in PbTiO₃, at 2.25 times the area, those two changes were 27% and 87%. For six at HfO₂'s Pbca wall, at twice the area, they were 7% and 104%, and for a charged vacancy the second changed sign. At another of HfO₂'s (010) walls three bindings fell by 8 to 38%, most for a charged vacancy that had held the wall partway through a step. So barriers, and such bindings, hold only for the cell that is named. Other walls of fluorites, and the niobates, hadn't been compared so. In 16 cases VASP's bindings on the same structures differed by 4% on average. Three times as many shaken copies changed none of 15 defects in AlN, HfO₂ and PbTiO₃ by over 1 meV, but shakes can miss a lower form altogether. Only fluorites can have had such starts, and the method says if they did. ", "series": ["The 180° wall on (21-30), an IDB* with a kink every 2½ cells, whose step moves those kinks, in ZnO, on its own relaxed lattice, with a defect at (0.333, 0.667, 0) of the non-polar parent's cell, in a supercell of 216 sites, changing the defect"], "lab_check": "No measured barrier or binding energy was found, nor any directly measured wall energy, so those are unchecked. The main method met five of six marks on walls' structure and gap, which were set beforehand. At GaN's (10-10) wall one domain's Ga layers lie 7.5 pm along c from the other's N layers, against a measured 8 ± 1 (7% less), and the wall expands by 4.7 pm, against 0 ± 4, which is the miss (1.7% of the planes' spacing; Labat et al., doi:10.1021/acsnano.5b03857). That plane is lower than (11-20), as is seen. The gap there is unchanged within 0.4%, where luminescence suggests a fall of 0.55% (arXiv:1607.04036). That met its mark only barely, so small changes of a gap shouldn't be trusted. In GaN with 31% Sc, the steps between facing columns are 2% larger for the metals, and 15% smaller for N, than those imaged in a film that its authors modelled at that share (arXiv:2312.08645).", "frame": "The wall lies in the xy plane, with the domain A above it and B below, and a step moves it upwards, so that B grows. From the non-polar parent, A's cations are shifted against its anions towards +x, and B's towards −x, and at a 90° wall both towards +z as well. A row is a line of atoms along x.", "meanings": "The binding energy is how far the lowest of the wall's places lies below the defect deep in the domain that it prefers. It's about zero or negative for a defect that repels the wall. The highest climb is the largest rise from any place to a later one as the wall passes, where steps beyond those calculated are taken to have the clean barrier.", "binding_energy_eV": {"r²SCAN+rVV10": 0.107, "r²SCAN": 0.09, "PBEsol": 0.08, "LDA": 0.099, "HSE06": 0.062}, "energy_deep_in_B_less_that_deep_in_A_eV": {"r²SCAN+rVV10": 0.0, "r²SCAN": 0.0, "PBEsol": 0.0, "LDA": 0.001, "HSE06": 0.0}, "clean_wall's_barrier_eV": {"r²SCAN+rVV10": 0.491, "r²SCAN": 0.486, "PBEsol": 0.482, "LDA": 0.524, "HSE06": 0.486}, "barrier_of_the_step_through_the_defect_upwards_and_downwards_eV": {"r²SCAN+rVV10": [0.364, 0.37], "r²SCAN": [0.367, 0.373], "PBEsol": [0.365, 0.37], "LDA": [0.39, 0.394], "HSE06": [0.377, 0.383]}, "highest_climb_to_pass_the_defect_upwards_and_downwards_eV": {"r²SCAN+rVV10": [0.663, 0.611], "r²SCAN": [0.644, 0.601], "PBEsol": [0.625, 0.585], "LDA": [0.693, 0.639], "HSE06": [0.622, 0.591]}, "agreement": "The methods agree on the sign of the defect's binding energy to the wall, and span 42% of the largest value. The methods agree on the sign of the barrier of the step through the defect, as the mean of its two directions, less the clean wall's, and span 20% of the largest value. The methods agree on the sign of the highest climb to pass the defect, in the harder direction, less the clean wall's barrier, and span 20% of the largest value.", "as_the_wall_passes": {"states": ["defect deep in A", "wall 3.5 Å below the defect", "top of band 1", "wall 2.5 Å below the defect", "top of band 2", "wall 1.4 Å below the defect", "top of band 3", "wall 0.3 Å below the defect", "top of band 4", "wall 0.7 Å above the defect", "top of band 5", "wall 1.8 Å above the defect", "top of band 6", "wall 2.8 Å above the defect", "top of band 7", "wall 3.9 Å above the defect", "defect deep in B"], "energies_eV": {"r²SCAN+rVV10": [0.0, -0.017, 0.474, 0.023, 0.504, -0.107, 0.368, -0.083, 0.282, -0.088, 0.512, 0.041, 0.556, 0.031, 0.502, -0.007, 0.0], "r²SCAN": [0.0, -0.016, 0.469, 0.024, 0.51, -0.09, 0.383, -0.064, 0.303, -0.069, 0.523, 0.044, 0.554, 0.032, 0.498, -0.006, 0.0], "PBEsol": [0.0, -0.015, 0.463, 0.022, 0.505, -0.08, 0.388, -0.054, 0.311, -0.059, 0.521, 0.044, 0.545, 0.03, 0.492, -0.006, 0.0], "LDA": [0.0, -0.017, 0.507, 0.026, 0.541, -0.099, 0.408, -0.072, 0.318, -0.077, 0.553, 0.05, 0.594, 0.034, 0.537, -0.007, 0.001], "HSE06": [0.0, -0.015, 0.468, 0.026, 0.528, -0.063, 0.416, -0.031, 0.346, -0.038, 0.552, 0.051, 0.56, 0.034, 0.501, -0.006, 0.0]}}, "in_r²SCAN+rVV10": {"clean_wall_energy_mJ_per_m2": 209, "single_domain": {"lattice_Å": {"a": 3.226, "c": 5.195}, "change_of_polarisation_as_the_wall_passes_by_Berry_phases_µC_per_cm2": 170.3}, "deep_in_A": {"Ca in place of Zn": {"distances_to_the_nearest_counter_ions_Å": [2.18, 2.18, 2.18, 2.21, 3.06], "Bader_charge": 1.54}, "furthest_move_of_a_host_atom": "O, by 0.25 Å"}, "deep_in_B": {"Ca in place of Zn": {"distances_to_the_nearest_counter_ions_Å": [2.18, 2.18, 2.18, 2.21, 3.07], "Bader_charge": 1.54}, "furthest_move_of_a_host_atom": "O, by 0.25 Å"}, "at_the_lowest_of_the_wall's_places": {"Ca in place of Zn": {"distances_to_the_nearest_counter_ions_Å": [2.18, 2.18, 2.18, 2.3, 2.74], "Bader_charge": 1.54}, "furthest_move_of_a_host_atom": "O, by 0.28 Å"}}, "from_the_last_filled_level_to_the_first_empty_one_on_the_k-mesh_deep_in_A_deep_in_B_and_at_the_lowest_place_eV": {"r²SCAN+rVV10": [2.12, 2.12, 2.11], "HSE06": [3.36, 3.36, 3.35], "with_the_walls_and_no_defect": {"r²SCAN+rVV10": 2.1, "HSE06": 3.34}}, "structure_in_r²SCAN+rVV10": {"about": "The atoms within 3.9 Å of the defect at the lowest of the wall's places, in Å from it.", "atoms": ["Ca 0.000 0.000 0.000", "O -0.419 -1.354 1.655", "O -0.406 2.100 0.421", "O 0.281 -0.632 -2.069", "O 2.297 0.016 0.016", "O -2.737 0.025 0.042", "Zn 2.262 -0.590 -1.845", "Zn -2.366 -1.248 1.528", "Zn -2.361 1.945 0.399", "Zn 0.289 -3.080 1.140", "Zn 0.308 2.480 2.186", "Zn 0.269 3.163 -1.033", "Zn -0.347 -2.422 -2.274", "Zn 0.301 -0.619 3.289", "Zn -0.369 0.674 -3.318", "Zn 2.897 -1.182 1.417", "Zn 2.899 1.827 0.354", "Zn -2.921 -0.583 -1.850", "O -0.296 -3.554 -0.671", "O -0.331 1.227 3.563", "O 0.228 2.480 -2.882"]}, "run_times": ["r²SCAN+rVV10 relaxation of the unit cell in our DFT code, with starts or steps proposed by the learned potential PET-MAD, and its Berry phases (4 atoms): 22 s on 8 vCPUs (AMD EPYC).", "r²SCAN+rVV10 relaxations and elastic bands of a clean wall in our DFT code, with starts or steps proposed by the learned potential PET-MAD (108 atoms): 1,025 s on 8 vCPUs (AMD EPYC).", "r²SCAN+rVV10 single points in our DFT code, with a search for lower electronic states (108 atoms): 145 s on 8 vCPUs (AMD EPYC).", "r²SCAN+rVV10 relaxations and elastic bands of the clean wall in the defect's cell, in our DFT code, with starts or steps proposed by the learned potential PET-MAD (216 atoms): 2,469 s on 32 vCPUs (AMD EPYC).", "r²SCAN+rVV10 relaxations of the defect with the wall at one place, in our DFT code, with starts or steps proposed by the learned potential PET-MAD, 10 runs (216 atoms): 118 to 364 s each on 16 vCPUs (AMD EPYC, Intel Xeon).", "r²SCAN+rVV10 relaxations in our DFT code, where the defect's forms at the wall's places differed, from each other's: 7 s on 16 vCPUs (AMD EPYC).", "r²SCAN+rVV10 elastic bands of one step of the wall, in our DFT code, with starts or steps proposed by the learned potential PET-MAD, 7 runs (216 atoms): 1,400 to 3,044 s each on 16 vCPUs (AMD EPYC, Intel Xeon).", "r²SCAN+rVV10 single points in our DFT code, with a search for lower electronic states, 2 runs (216 atoms): 410 to 1,312 s each on 16 vCPUs (AMD EPYC, Intel Xeon).", "r²SCAN relaxation of the unit cell in our DFT code, with starts or steps proposed by the learned potential PET-MAD, and its Berry phases (4 atoms): 23 s on 8 vCPUs (AMD EPYC).", "r²SCAN single points in our DFT code, with a search for lower electronic states, 2 runs (216 atoms): 437 to 1,468 s each on 16 vCPUs (AMD EPYC, Intel Xeon).", "PBEsol relaxation of the unit cell in our DFT code, with starts or steps proposed by the learned potential PET-MAD, and its Berry phases (4 atoms): 19 s on 8 vCPUs (AMD EPYC).", "PBEsol single points in our DFT code, with a search for lower electronic states, 2 runs (216 atoms): 432 to 1,550 s each on 16 vCPUs (Intel Xeon).", "LDA relaxation of the unit cell in our DFT code, with starts or steps proposed by the learned potential PET-MAD, and its Berry phases (4 atoms): 22 s on 8 vCPUs (AMD EPYC).", "LDA single points in our DFT code, with a search for lower electronic states, 2 runs (216 atoms): 385 to 2,444 s each on 16 vCPUs (AMD EPYC, Intel Xeon).", "HSE06 relaxation of the unit cell in our DFT code, with starts or steps proposed by the learned potential PET-MAD (4 atoms): 25 s on 8 vCPUs (AMD EPYC).", "HSE06 single points in our DFT code, with a search for lower electronic states, 2 runs (216 atoms): 5,694 to 21,369 s each on 32 vCPUs (AMD EPYC, Intel Xeon)."]}